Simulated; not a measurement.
{"formula": "V6C5", "space_group": "P3_112", "property": "a calculation that gave no result", "of": {"calculation": "a search for hops in a learned potential", "settings": {"ion": "V", "by": "interstitial"}}, "method": {"name": "a search for hops in a learned potential, for the crystal as relaxed in r²SCAN", "program": "UPET 0.3.1, and the DFT code"}, "caution": "The crystal's structure or ground state is in some doubt; see the notes after the results.", "structure": {"cell": {"a": 5.083, "c": 14.3}, "sites": [["V", "6c", 0.1357, 0.2475, 0.4094], ["V", "6c", 0.1109, 0.5844, 0.2509], ["V", "6c", 0.4719, 0.2223, 0.2518], ["C", "3a", 0.1078, 0.8922, "1/3"], ["C", "3a", 0.4439, 0.5561, "1/3"], ["C", "3a", 0.7798, 0.2202, "1/3"], ["C", "3b", 0.4461, 0.5539, "5/6"], ["C", "3b", 0.7798, 0.2202, "5/6"]], "relaxed_in": "r²SCAN", "starting_structure": "a measured one from the Crystallography Open Database"}, "ground_state": {"method": "r²SCAN", "program": "dft", "energy_above_hull_meV_per_atom": 0, "magnetic_order": "none"}, "notes_on_the_results": {"notes": ["No barrier is given for interstitial V, since the search in the learned potential failed to reach the saddle of a hop that may decide the barrier, and a second search, in PET-OMat, gave no sound path either. So DFT had no sound path to calculate. The search ran in the learned potential PET-MAD, in a supercell of 99 atoms that repeats every 8.8 Å, with the crystal's lattice held. The interstitial and its saddles were then relaxed again in a cell of 297 atoms (15.2 Å), whose energies are given. The interstitial can rest in several forms. The lowest turned up only along one of the paths, and is a pair of V atoms 2.03 Å apart that share one V1 site (1 atom of C has moved 2.9 Å). Form A, which is 0.29 eV higher, is at (0.00, 0.00, 0.17), with 1 C at 2.01 Å and 2 V at 2.07 Å. Form B, which is 0.11 eV higher, is at (0.11, 0.22, 0.10), with 3 C at 2.14 Å and 3 V at 2.12 Å. Form C, which is 0.28 eV higher, is at (0.20, 0.10, 0.17), with 2 C at 2.04 to 2.38 Å and 2 V at 2.05 Å. Energies are counted from the interstitial's lowest form. The interstitial's lowest hops are one from form B to form B, of 1.91 Å along c, with its saddle at 0.33 eV; one from form B to form A, of 1.36 Å, at 0.35 eV; one from form B to form B, in which 2 atoms move, but not in step, by 3.83 and 1.86 Å, at 2.59 eV; one from form B to form C, in which 2 atoms move together, by 3.91 and 1.72 Å, at 2.59 eV; one from form B to form A, in which 2 atoms move together, by 3.26 and 2.40 Å, at 2.60 eV. Of 80 candidate hops, 30 were followed to a saddle. The search dropped 1 of the 80 beforehand, for lying over about 5 eV halfway or for sliding to another resting place. As the potential relaxes them, without DFT, the hops that it followed to a saddle cross the crystal in all three directions at 2.59 eV, which is at best an upper limit. That figure doesn't count as a value. Halfway along, and roughly relaxed by the potential in the smaller cell, one hop whose saddle wasn't reached lies at 0.59 eV. The search broke down there, so that is no result. Its band had its highest image at 3.17 eV when given up, which is no result either. The search was then repeated with PET-OMat as the potential. As the potential relaxes them, without DFT, the hops that it followed to a saddle cross the crystal along c at 1.57 eV, which fails a check and may be far off. That figure doesn't count as a value. Halfway along, and roughly relaxed by the potential in the smaller cell, one hop whose saddle wasn't reached lies at 1.95 eV. The search broke down there, so that is no result. Its band had its highest image at 3.44 eV when given up, which is no result either. Every barrier, place, length and energy here, but the perfect crystal's, comes from structures that the learned potential relaxed and DFT didn't. Fixed settings of the search for hops, unless a run says otherwise: BFGS relaxes the defect's forms to 0.015 eV/Å or for 150 steps, whichever comes first. Each hop is first relaxed halfway along, in up to 5 of the roomiest ways past the atoms in between. Only hops that may bear on a barrier, and a few more, get a band, by one of those ways. Another way gets one only if its middle lies below that band's top, so a lower way can be missed. A band starts with 5 to 9 images between its ends, and has springs of 1 eV/Å² and the improved tangent. FIRE moves it to 0.3 eV/Å or for 25 steps, and then, with its top image climbing and looser limits for the others, to 0.04 eV/Å or for 80 steps. A band that passes a resting place is split there. A top image that hasn't settled is then moved on its own, by BFGS. A hop is given up if its ends relax to other places, if over 0.12 eV/Å is left on its top image, or if an atom jumps over 2.2 Å between images. In a larger cell BFGS relaxes each form and saddle to 0.01 eV/Å or for 110 steps, with a saddle kept from moving along its unstable mode, or along its band if none is found. It counts as lost there if its fastest atom's distance to one of its 4 nearest neighbours changes by over 0.3 Å. Any band still running 120 minutes into the search is stopped, and so is any relaxation at 180 minutes. Fixed settings of the denser bands in PET-MAD: up to 12 hops that still have no saddle, and may decide the easiest path or the barrier that was asked for, get such bands from two starts, and keep the lower. Those have 7 to 35 images between their ends, whatever number the run has set, and springs of 5 eV/Å². FIRE moves them whole for up to 250 steps, and only then do their top images climb, by BFGS. They are given up 220 minutes into the search, and in this potential the search's other two limits on time are 180 minutes longer than usual. Within one search, any second potential only recalculates the energies, with no atom moved, and its figures aren't given here.", "The remaining notes are on the crystal's structure and ground state.", "Learned potentials relaxed some other structures of this formula and put them higher, and DFT didn't calculate them, so one may still be lower."]}, "run_times": {"this_calculation": ["The learned potential PET-MAD, relaxations and nudged elastic bands for an interstitial's hops, then single points of the smaller cell in PET-OMat (100 atoms, at least 30 paths, minima and saddles relaxed again with 298 atoms): 4.6 h on 16 vCPUs (Intel Xeon).", "The learned potential PET-OMat, relaxations and nudged elastic bands for an interstitial's hops, then single points of the smaller cell in PET-MAD (100 atoms, at least 44 paths, minima and saddles relaxed again with 298 atoms): 4.2 h on 16 vCPUs (AMD EPYC).", "Together these used 140 vCPU-hours."]}}